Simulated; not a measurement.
{"formula": "DyZn2", "space_group": "Imma", "property": "surface energy and work function", "of": {"face": "(0 1 1)", "termination": "DyZn, with Zn at 0.83 Å beneath it as cut"}, "method": {"name": "r²SCAN on a slab", "program": "our DFT code", "known_error": "In our r²SCAN tests, work functions were 0.2 eV too low on average and up to 0.7 (37 faces of 16 crystals), and five elements' mean surface energies within 21% of measurement; compounds' are untested."}, "notes": ["The surface stress is rough: in our test on one face of a metal, it went from 0.8 to 1.9 N/m with the mesh and the thickness.", "The cut breaks 26.4 Dy–Zn (3.09 to 3.20 Å), 4.4 Dy–Dy (3.56 Å) and 4.4 Zn–Zn (2.56 Å) bonds per nm², for the two new faces together.", "The slab is bare and stoichiometric. A learned potential (PET-OMat) chose its cut and starting positions, from which r²SCAN relaxed it. A reconstruction may have been missed, and no other thickness was tried.", "The remaining notes are on the crystal's structure and ground state.", "Dy is calculated as trivalent, with its 4f electrons held in the core, so their moment and levels are left out. Its PAW file is pslibrary's, regenerated with an added f projector that was set by agreement with VASP."], "caution": "The crystal's structure or ground state is in some doubt; see the notes after the results.", "values": {"surface_energy_J_per_m2": 1.1, "work_function_eV": 3.39, "tensile_surface_stress_averaged_over_directions_N_per_m": 0.9, "outer_atoms_move_out_from_slab_middle_A": {"Dy": -0.04, "Zn": -0.23}}, "structure": {"cell": {"a": 4.422, "b": 7.06, "c": 7.497}, "sites": [["Dy", "4e", 0, 0.25, 0.0284], ["Zn", "8h", 0, 0.0433, 0.6659]], "relaxed_in": "r²SCAN", "starting_structure": "a calculated one from the Materials Project", "slab": {"atoms": 18, "thickness_A": 15.4, "surface_cell": {"a": 4.42, "b": 5.6, "gamma": 66.8}}}, "ground_state": {"method": "r²SCAN", "program": "our DFT code", "energy_above_hull_meV_per_atom": 0, "magnetic_order_without_4f_moments": "none"}, "notes_on_the_results": {"notes": ["The remaining notes are on the crystal's structure and ground state.", "Learned potentials relaxed some other structures of this formula and put them higher, and DFT didn't calculate them, so one may still be lower."]}, "run_times": {"this_property": ["The learned potential PET-OMat, first guess at the structure, which DFT may not use (6 atoms): 7 s on 4 vCPUs (Intel Xeon).", "The learned potential PET-OMat, screening and relaxations of candidate slabs, 3 runs (at most 112 atoms): from 40 s (1 face) to 2.0 min (12 faces) on 16 vCPUs, summing to 3.5 min.", "Our DFT code, r²SCAN relaxation in a fixed cell, 4 runs (cell with vacuum): from 16 s (18 atoms, 81 k-points, 4 steps) to 46 s (24 atoms, 49 k-points, 5 steps) on 16 vCPUs, summing to 1.8 min.", "Our DFT code, r²SCAN single point, 7 runs: from 9 s (6 atoms, 13×13×13 k-mesh) to 58 s (24 atoms, 104 k-points, cell with vacuum) on 16 vCPUs, summing to 3.2 min.", "Together these used 2.3 vCPU-hours.", "These runs were for 4 cuts of its faces together."]}}